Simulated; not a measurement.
{"formula": "Rb3Nb(O2)4", "space_group": "I-42m", "property": "effective masses", "method": {"name": "r²SCAN without spin–orbit coupling or phonons, as the bare bands' conductivity masses, averaged over each edge's carriers at 300 K", "program": "The DFT code and BoltzTraP2 26.3.1"}, "notes": ["A carrier's mass is the harmonic mean over directions.", "The distance to the next band is the least at one k-point, among the states within 0.1 eV of the edge.", "A density-of-states mass gives the effective density of states at 300 K, and can lie under the conductivity mass where a band isn't parabolic.", "Values are capped at 50 mₑ. A heavier mass is only rough, and the interpolation's noise can make it far too light.", "Coordinates of k are in the reciprocal axes of the conventional cell.", "The remaining notes are on the crystal's structure and ground state.", "In a wide-gap oxide of Ti, V, Nb, Ta, Mo or W, the gap in r²SCAN is typically 0 to 15% below the measured edge of absorption, by our tests."], "caution": "Some of these results are doubtful; see the notes after them.", "structure": {"cell": {"a": 7.1, "c": 7.961}, "sites": [["Rb", "2a", 0, 0, 0], ["Rb", "4d", 0, 0.5, 0.25], ["Nb", "2b", 0, 0, 0.5], ["O", "8i", 0.1353, 0.1353, 0.3149], ["O", "8i", 0.2045, 0.2045, 0.4795]], "relaxed_in": "r²SCAN", "starting_structure": "a calculated one from the Materials Project"}, "values": {"electron_mass_mₑ": 3.1, "electron_masses_by_direction_mₑ": {"in the ab plane": 2.6, "along c": 4.7}, "electron_density_of_states_mass_mₑ": 2.7, "effective_density_of_conduction_states_at_300_K_per_cm3": 1.1e+20, "conduction_bottom_at": "zone-boundary point k = (0, 0, 1)", "distance_to_the_next_conduction_band_eV": 0.65, "hole_mass_mₑ": 6.8, "hole_masses_by_direction_mₑ": {"in the ab plane": 4.7, "along c": "over 50"}, "hole_density_of_states_mass_mₑ": 10, "effective_density_of_valence_states_at_300_K_per_cm3": 7.9e+20, "valence_top_at": "zone-boundary point k = (0.5, 0.5, 0)", "distance_to_the_next_valence_band_eV": 0.06}, "ground_state": {"method": "r²SCAN", "program": "dft", "energy_above_hull_meV_per_atom": 79, "magnetic_order": "none"}, "notes_on_the_results": {"notes": ["Holes, whose edge lies at the zone-boundary point k = (0.5, 0.5, 0): 4.65 mₑ in the ab plane and 86 along c, with a harmonic mean of 6.80. Their density-of-states mass, with all bands and valleys, is 9.97 mₑ. At the edge's own wavevector, the next band lies 0.18 eV lower. Among the states within 0.1 eV of the edge, that vertical distance falls to about 0.06 eV."], "on_the_method": {"known_error": "We have no test on bands as narrow as its electrons' and holes', whose masses depend strongly on the functional, and whose real carriers often hop as small polarons."}}, "run_times": {"this_property": ["r²SCAN single point with band energies (12 atoms, 75 k-points, bands at 36 k-points): 15 s on 4 vCPUs (AMD EPYC).", "r²SCAN single point with band energies, 3 runs (12 atoms, 75 k-points): from 15 s (bands at 177 k-points) to 21 s (bands at 320 k-points) on 16 vCPUs (AMD EPYC), summing to 53 s.", "BoltzTraP2, band interpolation and Boltzmann transport (12 atoms, 5 bands, 173 irreducible k-points): 8 s on 4 vCPUs (AMD EPYC).", "Together these used 16 vCPU-minutes."]}}